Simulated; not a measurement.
{"material": "YIn₃ on H-terminated diamond(111)", "family": "contacts to diamond", "design": {"semiconductor": "diamond", "face": "(111)", "contact": "YIn3", "termination": "H"}, "name": "YIn₃ on H-terminated diamond(111)", "semiconductor": "diamond", "semiconductor_face": "(111)", "contact": "YIn3", "contact_structure": "relaxed from COD 1539399", "contact_space_group": "Pm-3m", "spin": "none, so any magnetic order is left out", "terminating_element": "H", "segregated_element": null, "method": "Periodic cells of alternating semiconductor and contact, each with two interfaces and its own orientation of the contact, which takes the strain. The learned potential PET-MAD chose each cell's endings and arrangement. Our DFT code then relaxed all but the semiconductor's middle in r²SCAN (PAW, 480 eV). A barrier joins r²SCAN's Fermi level to the bulk's HSE06 band edges through the electrostatic potential in that middle, with spin–orbit coupling in the valence edge. It and the interface energy are means of the cell's two interfaces. The interface energy is against the bulk semiconductor and the strained contact, whose strain energy is the learned potential's, at the chemical potentials given, which are in the middle of any range that is left free, and against the pure element for any added atoms. That with no reservoir has each cell at the potentials that favour it least, of those that the two crystals allow. A relaxation has settled once its forces are under 0.12 eV/Å and the next step promises under 0.03 eV, or once they are under 0.35 eV/Å and two steps have gained under 0.03 eV.", "check_against_measurements": {"summary": "This method failed its comparison with measurements on such contacts. Against published hole barriers of 38 contacts on bare or terminated diamond, it was 0.62 eV off (root mean square), and 0.31 eV too high on average. The difference between two contacts or terminations was 0.66 eV off, which ties with the 0.67 eV of predicting none. Compounds and interface energies are unchecked. That comparison came before terminated faces were made to keep their order, and a rerun of most of those cases was no better. The calculated gap is 5.30 eV, against a measured 5.47 (as quoted by Baumann and Nemanich, Journal of Applied Physics 83, 2072, 1998). So these values are this method's, and aren't known to be a real contact's.", "properties": {}}, "notes": ["the interface energy includes the added atoms' binding, against their own gas or crystal, so it can be negative", "every interface is clean and at 0 K; the search lets the outer 3 to 4 Å of each crystal mix, which for a reactive metal can take up most or all of the contact, as that may be only 11 Å thick", "the search is short and can miss the lowest arrangement, and the barriers have no image lowering or band bending", "the k-mesh is shifted to leave out the zone's centre, so states at a band's very edge aren't sampled; a negative barrier means that the Fermi level lies in the band, and its size is rough", "VASP supplied the band edges' small steps from the k-mesh to the true extrema, and the spin–orbit shift", "each face has one terminating atom for each of its outer atoms, and the search favoured arrangements that keep that layer on it under the contact"], "caution": "Some of these results are doubtful; see the notes after them.", "electron_barrier_eV": 4.7, "hole_barrier_eV": 0.59, "hse06_band_gap_eV": 5.3, "interface_energy_J_per_m2": -0.28, "interface_energy_with_no_reservoir_J_per_m2": -0.28, "values_are": "means over the cells", "cells_without_a_result": 0, "barrier_standard_error_eV": 0.1, "barrier_standard_error_is": "from the 0.14 eV by which such a contact's cells usually scatter", "chemical_potentials_against_the_elements_eV": {"C": 0.0, "Y": -1.08, "In": -0.36}, "cells": [{"contact_face": "(111)", "contact_strains_percent": [2.1, 2.1], "area_angstrom2": 38.4, "formula": "C154H14In18Y6", "electron_barrier_eV": 4.7, "hole_barrier_eV": 0.6, "interface_energy_J_per_m2": -0.28, "k_mesh": [6, 6, 1], "largest_force_eV_per_angstrom": 0.158, "relaxation_settled": true, "thickest_mixed_layer_angstrom": 0.0, "contact_atoms": 24, "contact_atoms_over_3.6_angstrom_from_the_semiconductors": 24, "structure_from_the_learned_potential": {"lattice_angstrom": [[-1.259, 6.541, 0.0], [-5.035, -4.361, 0.0], [-1.976, -1.183, 43.027]], "species": ["In", "In", "In", "Y", "Y", "In", "In", "In", "H", "H", "H", "H", "H", "H", "H", "C", "C", "C", "C", "C", "C", "C", "C", "C", "C", "C", "C", "C", "C", "C", "C", "C", "C", "C", "C", "C", "C", "C", "C", "C", "C", "C", "C", "C", "C", "C", "C", "C", "C", "C", "C", "C", "C", "C", "C", "C", "C", "C", "C", "C", "C", "C", "C", "C", "C", "C", "C", "C", "C", "C", "C", "C", "C", "C", "C", "C", "C", "C", "C", "C", "C", "C", "C", "C", "C", "C", "C", "C", "C", "C", "C", "C", "C", "C", "C", "C", "C", "C", "C", "C", "C", "C", "C", "C", "C", "C", "C", "C", "C", "C", "C", "C", "C", "C", "C", "C", "C", "C", "C", "C", "C", "C", "C", "C", "C", "C", "C", "C", "C", "C", "C", "C", "C", "C", "C", "C", "C", "C", "C", "C", "C", "C", "C", "C", "C", "C", "C", "C", "C", "C", "C", "C", "C", "C", "C", "C", "C", "C", "C", "C", "C", "C", "C", "C", "C", "C", "C", "C", "C", "H", "H", "H", "H", "H", "H", "H", "In", "In", "In", "Y", "Y", "In", "In", "In", "In", "In", "Y", "In", "In", "In", "Y", "In"], "cartesian_positions_angstrom": [[-2.468, 2.25, -17.574], [-1.824, -1.086, -17.581], [-4.292, -3.227, -17.577], [-4.956, 0.036, -17.598], [-1.182, 0.762, -15.096], [-1.865, 4.022, -14.836], [-4.318, 1.898, -14.815], [-3.67, -1.452, -14.829], [-5.029, -4.364, -11.596], [-2.52, 0.003, -11.598], [-5.034, -0.0, -11.602], [-1.257, 2.178, -11.596], [-2.516, 4.363, -11.595], [-3.77, -2.176, -11.594], [-3.779, 2.181, -11.598], [-5.036, -4.361, -10.493], [-2.518, 0.004, -10.495], [-5.033, -0.0, -10.5], [-3.776, -2.18, -10.494], [-2.518, 4.364, -10.495], [-1.261, 2.182, -10.493], [-3.776, 2.183, -10.497], [-1.258, 0.729, -10.014], [-2.519, 2.911, -10.01], [-5.035, -1.453, -10.014], [-2.518, -1.451, -10.014], [-1.256, 5.087, -10.014], [-3.777, 0.73, -10.012], [-5.034, 2.907, -10.01], [-1.257, 0.73, -8.465], [-2.516, -1.452, -8.467], [-2.513, 2.911, -8.464], [-5.036, -1.451, -8.467], [-1.257, 5.09, -8.466], [-3.773, 0.729, -8.465], [-5.034, 2.912, -8.462], [-3.772, 3.636, -7.951], [-3.775, -0.726, -7.955], [-1.256, 3.637, -7.951], [-1.258, -0.724, -7.952], [-5.035, -2.902, -7.951], [-2.514, 1.458, -7.952], [-5.032, 1.456, -7.953], [-3.778, 3.638, -6.411], [-3.777, -0.722, -6.414], [-1.259, -0.725, -6.412], [-5.036, 1.457, -6.412], [-5.035, -2.904, -6.412], [-1.26, 3.636, -6.413], [-2.518, 1.46, -6.412], [-5.036, -4.357, -5.902], [-1.258, 2.184, -5.902], [-5.037, 0.002, -5.904], [-3.778, 2.185, -5.9], [-2.518, 0.006, -5.901], [-3.777, -2.176, -5.901], [-2.518, 4.362, -5.902], [-5.039, -4.359, -4.363], [-5.038, 0.003, -4.364], [-1.263, 2.183, -4.365], [-3.782, -2.18, -4.362], [-3.78, 2.184, -4.363], [-2.521, 0.003, -4.361], [-2.521, 4.362, -4.364], [-5.04, -1.452, -3.852], [-1.262, 5.089, -3.852], [-3.781, 0.731, -3.852], [-5.038, 2.908, -3.85], [-1.262, 0.731, -3.851], [-2.521, 2.909, -3.851], [-2.521, -1.453, -3.852], [-5.036, -1.454, -2.313], [-1.259, 5.088, -2.313], [-3.777, 0.727, -2.313], [-5.036, 2.907, -2.313], [-1.259, 0.727, -2.313], [-2.518, 2.907, -2.313], [-2.518, -1.454, -2.313], [-3.777, -0.727, -1.799], [-5.036, 1.454, -1.799], [-2.518, 1.454, -1.799], [-3.777, 3.634, -1.799], [-5.036, -2.907, -1.799], [-1.259, 3.634, -1.799], [-1.259, -0.727, -1.799], [-3.777, -0.727, -0.257], [-5.036, 1.454, -0.257], [-2.518, 1.454, -0.257], [-3.777, 3.634, -0.257], [-5.036, -2.907, -0.257], [-1.259, 3.634, -0.257], [-1.259, -0.727, -0.257], [-2.518, 0.0, 0.257], [-3.777, 2.18, 0.257], [-1.259, 2.18, 0.257], [-2.518, 4.361, 0.257], [-3.777, -2.18, 0.257], [-5.036, 0.0, 0.257], [-1.259, 6.541, 0.257], [-2.518, 0.0, 1.799], [-3.777, 2.18, 1.799], [-1.259, 2.18, 1.799], [-2.518, 4.361, 1.799], [-3.777, -2.18, 1.799], [-5.036, 0.0, 1.799], [-1.259, 6.541, 1.799], [-1.259, 0.727, 2.313], [-2.518, 2.907, 2.313], [-5.036, -1.454, 2.313], [-1.259, 5.088, 2.313], [-2.518, -1.454, 2.313], [-3.777, 0.727, 2.313], [-5.036, 2.907, 2.313], [-1.264, 0.728, 3.851], [-2.52, 2.906, 3.85], [-5.039, -1.457, 3.85], [-1.263, 5.086, 3.851], [-2.52, -1.454, 3.851], [-3.78, 0.725, 3.853], [-5.04, 2.905, 3.851], [-5.039, -2.909, 4.368], [-2.522, 1.452, 4.369], [-5.04, 1.451, 4.368], [-1.262, 3.633, 4.37], [-3.781, -0.729, 4.37], [-1.261, -0.727, 4.369], [-3.781, 3.633, 4.368], [-2.52, 1.452, 5.907], [-5.034, -2.91, 5.907], [-3.776, -0.729, 5.91], [-1.256, -0.726, 5.908], [-1.256, 3.63, 5.908], [-5.036, 1.452, 5.909], [-3.776, 3.632, 5.909], [-1.259, 2.177, 6.424], [-2.516, 4.36, 6.422], [-2.516, -0.002, 6.425], [-3.777, 2.18, 6.424], [-3.776, -2.183, 6.424], [-1.259, 6.541, 6.424], [-5.035, -0.003, 6.421], [-2.514, 4.354, 7.965], [-3.773, 2.171, 7.964], [-2.514, -0.009, 7.967], [-3.774, -2.19, 7.962], [-6.292, 2.171, 7.963], [-1.252, 2.172, 7.965], [-5.03, -0.01, 7.96], [-2.517, -1.464, 8.477], [-3.774, 0.719, 8.481], [-5.032, 2.9, 8.478], [-5.028, -1.462, 8.48], [-1.252, 5.078, 8.481], [-1.255, 0.719, 8.484], [-2.514, 2.898, 8.479], [-3.773, 0.722, 10.027], [-1.254, 0.719, 10.03], [-2.514, 2.905, 10.026], [-1.254, 5.08, 10.029], [-2.517, -1.458, 10.028], [-5.03, 2.9, 10.028], [-5.032, -1.461, 10.028], [-5.029, -2.914, 10.511], [-5.031, 1.449, 10.51], [-1.254, 3.628, 10.517], [-1.256, -0.736, 10.515], [-2.514, 1.45, 10.51], [-3.775, -0.73, 10.515], [-3.775, 3.63, 10.509], [-5.033, 1.451, 11.612], [-1.253, 3.621, 11.619], [-5.029, -2.913, 11.614], [-1.264, -0.738, 11.617], [-2.51, 1.456, 11.61], [-3.769, -0.721, 11.615], [-3.774, 3.633, 11.611], [-2.531, 1.361, 14.78], [-4.987, -0.765, 14.814], [-3.172, 4.709, 14.818], [-5.665, 2.493, 15.069], [-1.889, 3.217, 17.576], [-4.377, 1.009, 17.545], [-1.309, -0.058, 17.544], [-3.769, -2.196, 17.552], [-1.263, 5.045, 20.167], [-3.788, 2.855, 20.173], [-3.151, -0.415, 20.216], [-0.634, 1.766, 20.177], [-2.528, 1.4, 22.827], [-5.048, -0.779, 22.824], [-5.671, 2.491, 22.783], [-3.155, 4.674, 22.828]]}, "structure_relaxed_in_r2scan": {"lattice_angstrom": [[-1.259, 6.541, 0.0], [-5.035, -4.361, 0.0], [-1.97, -1.198, 43.067]], "species": ["In", "In", "In", "Y", "Y", "In", "In", "In", "H", "H", "H", "H", "H", "H", "H", "C", "C", "C", "C", "C", "C", "C", "C", "C", "C", "C", "C", "C", "C", "C", "C", "C", "C", "C", "C", "C", "C", "C", "C", "C", "C", "C", "C", "C", "C", "C", "C", "C", "C", "C", "C", "C", "C", "C", "C", "C", "C", "C", "C", "C", "C", "C", "C", "C", "C", "C", "C", "C", "C", "C", "C", "C", "C", "C", "C", "C", "C", "C", "C", "C", "C", "C", "C", "C", "C", "C", "C", "C", "C", "C", "C", "C", "C", "C", "C", "C", "C", "C", "C", "C", "C", "C", "C", "C", "C", "C", "C", "C", "C", "C", "C", "C", "C", "C", "C", "C", "C", "C", "C", "C", "C", "C", "C", "C", "C", "C", "C", "C", "C", "C", "C", "C", "C", "C", "C", "C", "C", "C", "C", "C", "C", "C", "C", "C", "C", "C", "C", "C", "C", "C", "C", "C", "C", "C", "C", "C", "C", "C", "C", "C", "C", "C", "C", "C", "C", "C", "C", "C", "C", "H", "H", "H", "H", "H", "H", "H", "In", "In", "In", "Y", "Y", "In", "In", "In", "In", "In", "Y", "In", "In", "In", "Y", "In"], "cartesian_positions_angstrom": [[-2.474, 2.235, -17.576], [-1.852, -1.151, -17.563], [-4.304, -3.236, -17.575], [-4.976, 0.006, -17.657], [-1.174, 0.81, -15.105], [-1.858, 4.046, -14.725], [-4.324, 1.892, -14.937], [-3.67, -1.431, -14.726], [-5.032, -4.364, -11.618], [-2.521, -0.0, -11.618], [-5.032, -0.005, -11.618], [-1.26, 2.186, -11.621], [-2.52, 4.36, -11.618], [-3.776, -2.175, -11.619], [-3.774, 2.186, -11.618], [-5.036, -4.36, -10.512], [-2.516, 0.002, -10.513], [-5.034, -0.0, -10.514], [-3.776, -2.179, -10.515], [-2.517, 4.365, -10.514], [-1.259, 2.183, -10.515], [-3.777, 2.184, -10.514], [-1.258, 0.73, -10.026], [-2.518, 2.91, -10.027], [-5.034, -1.454, -10.026], [-2.517, -1.452, -10.026], [-1.257, 5.088, -10.026], [-3.775, 0.73, -10.025], [-5.037, 2.909, -10.025], [-1.255, 0.727, -8.476], [-2.513, -1.453, -8.476], [-2.516, 2.908, -8.477], [-5.033, -1.454, -8.476], [-1.256, 5.091, -8.478], [-3.773, 0.728, -8.476], [-5.034, 2.907, -8.478], [-3.776, 3.634, -7.966], [-3.773, -0.728, -7.967], [-1.256, 3.637, -7.966], [-1.254, -0.726, -7.963], [-5.032, -2.908, -7.965], [-2.513, 1.453, -7.965], [-5.032, 1.454, -7.966], [-3.773, 3.636, -6.424], [-3.773, -0.724, -6.424], [-1.256, -0.725, -6.423], [-5.032, 1.457, -6.425], [-5.034, -2.905, -6.423], [-1.258, 3.637, -6.422], [-2.515, 1.455, -6.423], [-5.032, -4.36, -5.911], [-1.257, 2.181, -5.909], [-5.031, 0.003, -5.911], [-3.772, 2.182, -5.909], [-2.514, 0.001, -5.912], [-3.774, -2.179, -5.911], [-2.516, 4.364, -5.908], [-5.036, -4.359, -4.368], [-5.036, 0.001, -4.368], [-1.261, 2.186, -4.367], [-3.778, -2.178, -4.368], [-3.776, 2.184, -4.367], [-2.518, 0.001, -4.37], [-2.519, 4.361, -4.367], [-5.036, -1.452, -3.854], [-1.26, 5.088, -3.855], [-3.776, 0.729, -3.855], [-5.036, 2.909, -3.854], [-1.26, 0.73, -3.856], [-2.519, 2.909, -3.852], [-2.518, -1.452, -3.854], [-5.036, -1.454, -2.313], [-1.259, 5.088, -2.313], [-3.777, 0.727, -2.313], [-5.036, 2.907, -2.313], [-1.259, 0.727, -2.313], [-2.518, 2.907, -2.313], [-2.518, -1.454, -2.313], [-3.777, -0.727, -1.799], [-5.036, 1.454, -1.799], [-2.518, 1.454, -1.799], [-3.777, 3.634, -1.799], [-5.036, -2.907, -1.799], [-1.259, 3.634, -1.799], [-1.259, -0.727, -1.799], [-3.777, -0.727, -0.257], [-5.036, 1.454, -0.257], [-2.518, 1.454, -0.257], [-3.777, 3.634, -0.257], [-5.036, -2.907, -0.257], [-1.259, 3.634, -0.257], [-1.259, -0.727, -0.257], [-2.518, 0.0, 0.257], [-3.777, 2.18, 0.257], [-1.259, 2.18, 0.257], [-2.518, 4.361, 0.257], [-3.777, -2.18, 0.257], [-5.036, 0.0, 0.257], [-1.259, 6.541, 0.257], [-2.518, 0.0, 1.799], [-3.777, 2.18, 1.799], [-1.259, 2.18, 1.799], [-2.518, 4.361, 1.799], [-3.777, -2.18, 1.799], [-5.036, 0.0, 1.799], [-1.259, 6.541, 1.799], [-1.259, 0.727, 2.313], [-2.518, 2.907, 2.313], [-5.036, -1.454, 2.313], [-1.259, 5.088, 2.313], [-2.518, -1.454, 2.313], [-3.777, 0.727, 2.313], [-5.036, 2.907, 2.313], [-1.259, 0.727, 3.854], [-2.52, 2.907, 3.853], [-5.038, -1.452, 3.855], [-1.256, 5.086, 3.855], [-2.517, -1.453, 3.854], [-3.776, 0.728, 3.854], [-5.037, 2.909, 3.854], [-5.037, -2.907, 4.367], [-2.517, 1.454, 4.365], [-5.034, 1.455, 4.367], [-1.262, 3.632, 4.368], [-3.776, -0.727, 4.367], [-1.257, -0.728, 4.366], [-3.776, 3.634, 4.366], [-2.518, 1.451, 5.906], [-5.035, -2.908, 5.91], [-3.776, -0.728, 5.911], [-1.258, -0.731, 5.908], [-1.259, 3.631, 5.91], [-5.035, 1.452, 5.911], [-3.776, 3.631, 5.909], [-1.26, 2.177, 6.422], [-2.516, 4.357, 6.424], [-2.515, -0.002, 6.421], [-3.774, 2.176, 6.422], [-3.775, -2.183, 6.424], [-1.259, 6.539, 6.423], [-5.035, -0.003, 6.424], [-2.518, 4.356, 7.966], [-3.776, 2.176, 7.963], [-2.518, -0.003, 7.962], [-3.773, -2.183, 7.965], [-6.294, 2.177, 7.966], [-1.258, 2.176, 7.964], [-5.035, -0.004, 7.966], [-2.515, -1.456, 8.478], [-3.776, 0.722, 8.476], [-5.034, 2.904, 8.473], [-5.033, -1.46, 8.474], [-1.258, 5.082, 8.477], [-1.259, 0.723, 8.478], [-2.517, 2.902, 8.476], [-3.772, 0.723, 10.025], [-1.259, 0.724, 10.026], [-2.515, 2.905, 10.025], [-1.256, 5.085, 10.026], [-2.514, -1.455, 10.026], [-5.03, 2.904, 10.022], [-5.032, -1.457, 10.024], [-5.031, -2.913, 10.508], [-5.031, 1.451, 10.507], [-1.255, 3.63, 10.512], [-1.255, -0.73, 10.514], [-2.517, 1.453, 10.515], [-3.774, -0.73, 10.512], [-3.774, 3.632, 10.51], [-5.033, 1.448, 11.614], [-1.255, 3.628, 11.617], [-5.035, -2.908, 11.614], [-1.252, -0.73, 11.618], [-2.512, 1.454, 11.618], [-3.774, -0.724, 11.615], [-3.773, 3.629, 11.613], [-2.533, 1.369, 14.894], [-4.996, -0.784, 14.683], [-3.185, 4.693, 14.686], [-5.682, 2.452, 15.06], [-1.88, 3.256, 17.611], [-4.381, 1.027, 17.531], [-1.292, -0.043, 17.53], [-3.745, -2.129, 17.519], [-1.27, 5.017, 20.211], [-3.821, 2.84, 20.147], [-3.154, -0.421, 20.24], [-0.612, 1.728, 20.148], [-2.52, 1.41, 22.81], [-5.005, -0.774, 22.874], [-5.672, 2.486, 22.781], [-3.179, 4.698, 22.874]]}}, {"contact_face": "(111)", "contact_strains_percent": [2.1, 2.1], "area_angstrom2": 38.4, "formula": "C140H14In18Y6", "electron_barrier_eV": 4.71, "hole_barrier_eV": 0.59, "interface_energy_J_per_m2": -0.28, "k_mesh": [6, 6, 1], "largest_force_eV_per_angstrom": 0.276, "relaxation_settled": true, "thickest_mixed_layer_angstrom": 0.0, "contact_atoms": 24, "contact_atoms_over_3.6_angstrom_from_the_semiconductors": 24, "structure_from_the_learned_potential": {"lattice_angstrom": [[-1.259, 6.541, 0.0], [-5.035, -4.361, 0.0], [-2.546, -0.742, 40.945]], "species": ["In", "In", "In", "Y", "Y", "In", "In", "In", "H", "H", "H", "H", "H", "H", "H", "C", "C", "C", "C", "C", "C", "C", "C", "C", "C", "C", "C", "C", "C", "C", "C", "C", "C", "C", "C", "C", "C", "C", "C", "C", "C", "C", "C", "C", "C", "C", "C", "C", "C", "C", "C", "C", "C", "C", "C", "C", "C", "C", "C", "C", "C", "C", "C", "C", "C", "C", "C", "C", "C", "C", "C", "C", "C", "C", "C", "C", "C", "C", "C", "C", "C", "C", "C", "C", "C", "C", "C", "C", "C", "C", "C", "C", "C", "C", "C", "C", "C", "C", "C", "C", "C", "C", "C", "C", "C", "C", "C", "C", "C", "C", "C", "C", "C", "C", "C", "C", "C", "C", "C", "C", "C", "C", "C", "C", "C", "C", "C", "C", "C", "C", "C", "C", "C", "C", "C", "C", "C", "C", "C", "C", "C", "C", "C", "C", "C", "C", "C", "C", "C", "C", "C", "C", "C", "C", "C", "H", "H", "H", "H", "H", "H", "H", "In", "In", "In", "Y", "Y", "In", "In", "In", "In", "In", "Y", "In", "In", "In", "Y", "In"], "cartesian_positions_angstrom": [[-1.251, 5.173, -17.56], [-3.818, 2.957, -17.548], [-0.595, 1.841, -17.548], [-3.145, -0.308, -17.573], [-1.881, 3.324, -15.071], [-4.439, 1.189, -14.821], [-1.211, 0.064, -14.812], [-3.785, -2.162, -14.768], [-2.52, -0.003, -11.612], [-5.029, -4.357, -11.605], [-5.039, 0.005, -11.605], [-3.762, 2.183, -11.606], [-1.262, 2.176, -11.607], [-2.518, 4.363, -11.606], [-3.777, -2.178, -11.603], [-2.518, -0.001, -10.51], [-3.776, 2.181, -10.505], [-5.033, -4.363, -10.504], [-5.035, 0.002, -10.503], [-1.259, 2.179, -10.504], [-2.517, 4.359, -10.503], [-3.778, -2.181, -10.502], [-1.257, 0.725, -10.019], [-3.775, 0.728, -10.017], [-2.516, 2.905, -10.018], [-2.517, -1.455, -10.02], [-1.26, 5.087, -10.019], [-5.035, 2.906, -10.017], [-5.036, -1.453, -10.018], [-1.26, 0.727, -8.473], [-3.774, 0.73, -8.473], [-2.517, 2.905, -8.47], [-1.259, 5.088, -8.473], [-5.035, 2.907, -8.475], [-2.516, -1.453, -8.476], [-5.037, -1.452, -8.476], [-1.258, -0.726, -7.953], [-2.518, 1.453, -7.959], [-1.258, 3.634, -7.957], [-5.034, 1.454, -7.957], [-3.778, -0.724, -7.962], [-3.776, 3.634, -7.957], [-5.034, -2.904, -7.96], [-2.512, 1.449, -6.418], [-1.257, -0.734, -6.414], [-3.771, -0.73, -6.417], [-1.26, 3.631, -6.415], [-5.036, 1.452, -6.416], [-5.036, -2.909, -6.417], [-3.773, 3.633, -6.417], [-5.034, -0.002, -5.908], [-3.773, -2.186, -5.905], [-2.511, -0.004, -5.908], [-2.517, 4.358, -5.907], [-6.296, 2.177, -5.909], [-3.774, 2.177, -5.911], [-1.257, 2.178, -5.905], [-3.776, -2.178, -4.364], [-3.771, 2.185, -4.365], [-2.515, 4.36, -4.369], [-6.292, 2.183, -4.366], [-5.035, -0.001, -4.363], [-2.512, 0.001, -4.369], [-1.256, 2.184, -4.364], [-5.032, -1.452, -3.852], [-1.26, 5.088, -3.856], [-3.773, 0.726, -3.858], [-5.033, 2.91, -3.854], [-1.257, 0.73, -3.852], [-2.514, 2.91, -3.852], [-2.514, -1.454, -3.856], [-5.036, -1.454, -2.313], [-1.259, 5.088, -2.313], [-3.777, 0.727, -2.313], [-5.036, 2.907, -2.313], [-1.259, 0.727, -2.313], [-2.518, 2.907, -2.313], [-2.518, -1.454, -2.313], [-3.777, -0.727, -1.799], [-5.036, 1.454, -1.799], [-2.518, 1.454, -1.799], [-3.777, 3.634, -1.799], [-5.036, -2.907, -1.799], [-1.259, 3.634, -1.799], [-1.259, -0.727, -1.799], [-3.777, -0.727, -0.257], [-5.036, 1.454, -0.257], [-2.518, 1.454, -0.257], [-3.777, 3.634, -0.257], [-5.036, -2.907, -0.257], [-1.259, 3.634, -0.257], [-1.259, -0.727, -0.257], [-2.518, 0.0, 0.257], [-3.777, 2.18, 0.257], [-1.259, 2.18, 0.257], [-2.518, 4.361, 0.257], [-3.777, -2.18, 0.257], [-5.036, 0.0, 0.257], [-1.259, 6.541, 0.257], [-2.518, 0.0, 1.799], [-3.777, 2.18, 1.799], [-1.259, 2.18, 1.799], [-2.518, 4.361, 1.799], [-3.777, -2.18, 1.799], [-5.036, 0.0, 1.799], [-1.259, 6.541, 1.799], [-1.259, 0.727, 2.313], [-2.518, 2.907, 2.313], [-5.036, -1.454, 2.313], [-1.259, 5.088, 2.313], [-2.518, -1.454, 2.313], [-3.777, 0.727, 2.313], [-5.036, 2.907, 2.313], [-1.265, 0.727, 3.854], [-2.523, 2.908, 3.854], [-5.041, -1.452, 3.853], [-1.265, 5.086, 3.852], [-2.523, -1.453, 3.856], [-3.782, 0.725, 3.854], [-5.041, 2.907, 3.854], [-5.041, -2.906, 4.367], [-1.264, 3.634, 4.367], [-2.522, 1.454, 4.364], [-1.263, -0.726, 4.365], [-5.042, 1.451, 4.364], [-3.782, -0.727, 4.366], [-3.781, 3.634, 4.364], [-2.529, 1.452, 5.908], [-1.271, 3.633, 5.909], [-5.048, -2.906, 5.911], [-1.27, -0.728, 5.908], [-3.789, -0.728, 5.908], [-5.05, 1.452, 5.909], [-3.791, 3.633, 5.907], [-2.529, 4.36, 6.42], [-3.789, 2.177, 6.421], [-2.529, -0.002, 6.419], [-6.307, 2.181, 6.422], [-3.79, -2.18, 6.425], [-5.048, -0.002, 6.424], [-1.272, 2.18, 6.421], [-2.532, 4.36, 7.965], [-3.792, 2.178, 7.966], [-2.532, 0.0, 7.965], [-6.308, 2.179, 7.967], [-5.051, -0.002, 7.969], [-1.274, 2.18, 7.967], [-3.792, -2.181, 7.97], [-3.791, 0.725, 8.451], [-2.533, 2.906, 8.446], [-1.274, 5.087, 8.45], [-1.273, 0.726, 8.445], [-5.049, 2.906, 8.451], [-5.052, -1.455, 8.451], [-2.532, -1.454, 8.447], [-3.786, 0.724, 9.552], [-2.523, 2.907, 9.546], [-1.275, 5.089, 9.552], [-5.041, 2.9, 9.552], [-1.272, 0.737, 9.548], [-5.057, -1.448, 9.552], [-2.534, -1.462, 9.55], [-2.587, 2.934, 12.722], [-4.406, -2.552, 12.754], [-5.054, 0.805, 12.76], [-1.923, -0.331, 13.009], [-5.698, -1.057, 15.516], [-3.209, 1.164, 15.484], [-2.566, -2.188, 15.486], [-5.038, -4.323, 15.498], [-1.92, 4.763, 18.118], [-1.294, 1.486, 18.114], [-4.436, 2.581, 18.158], [-3.803, -0.691, 18.114], [-4.438, -2.502, 20.764], [-5.064, 0.77, 20.772], [-1.916, -0.326, 20.726], [-2.551, 2.942, 20.771]]}, "structure_relaxed_in_r2scan": {"lattice_angstrom": [[-1.259, 6.541, 0.0], [-5.035, -4.361, 0.0], [-2.542, -0.725, 40.994]], "species": ["In", "In", "In", "Y", "Y", "In", "In", "In", "H", "H", "H", "H", "H", "H", "H", "C", "C", "C", "C", "C", "C", "C", "C", "C", "C", "C", "C", "C", "C", "C", "C", "C", "C", "C", "C", "C", "C", "C", "C", "C", "C", "C", "C", "C", "C", "C", "C", "C", "C", "C", "C", "C", "C", "C", "C", "C", "C", "C", "C", "C", "C", "C", "C", "C", "C", "C", "C", "C", "C", "C", "C", "C", "C", "C", "C", "C", "C", "C", "C", "C", "C", "C", "C", "C", "C", "C", "C", "C", "C", "C", "C", "C", "C", "C", "C", "C", "C", "C", "C", "C", "C", "C", "C", "C", "C", "C", "C", "C", "C", "C", "C", "C", "C", "C", "C", "C", "C", "C", "C", "C", "C", "C", "C", "C", "C", "C", "C", "C", "C", "C", "C", "C", "C", "C", "C", "C", "C", "C", "C", "C", "C", "C", "C", "C", "C", "C", "C", "C", "C", "C", "C", "C", "C", "C", "C", "H", "H", "H", "H", "H", "H", "H", "In", "In", "In", "Y", "Y", "In", "In", "In", "In", "In", "Y", "In", "In", "In", "Y", "In"], "cartesian_positions_angstrom": [[-1.23, 5.233, -17.54], [-3.814, 2.963, -17.543], [-0.604, 1.85, -17.543], [-3.14, -0.281, -17.629], [-1.906, 3.281, -15.074], [-4.445, 1.162, -14.704], [-1.223, 0.045, -14.701], [-3.793, -2.165, -14.905], [-2.528, 0.001, -11.621], [-5.029, -4.345, -11.619], [-5.05, 0.011, -11.618], [-3.766, 2.184, -11.612], [-1.265, 2.168, -11.617], [-2.524, 4.374, -11.616], [-3.781, -2.173, -11.618], [-2.522, 0.002, -10.518], [-3.78, 2.184, -10.509], [-5.04, -4.359, -10.516], [-5.04, 0.005, -10.514], [-1.262, 2.182, -10.511], [-2.524, 4.365, -10.511], [-3.784, -2.178, -10.515], [-1.263, 0.727, -10.026], [-3.779, 0.728, -10.024], [-2.519, 2.91, -10.026], [-2.526, -1.45, -10.026], [-1.264, 5.09, -10.025], [-5.042, 2.91, -10.026], [-5.039, -1.448, -10.024], [-1.262, 0.732, -8.476], [-3.782, 0.731, -8.476], [-2.525, 2.908, -8.475], [-1.265, 5.087, -8.476], [-5.041, 2.908, -8.479], [-2.52, -1.454, -8.476], [-5.039, -1.453, -8.479], [-1.262, -0.722, -7.963], [-2.523, 1.455, -7.966], [-1.262, 3.632, -7.968], [-5.041, 1.455, -7.964], [-3.782, -0.725, -7.971], [-3.783, 3.633, -7.962], [-5.038, -2.905, -7.967], [-2.521, 1.453, -6.423], [-1.26, -0.728, -6.422], [-3.778, -0.727, -6.428], [-1.261, 3.637, -6.426], [-5.037, 1.451, -6.424], [-5.036, -2.906, -6.425], [-3.777, 3.635, -6.422], [-5.036, -0.001, -5.908], [-3.776, -2.18, -5.907], [-2.518, -0.003, -5.911], [-2.52, 4.361, -5.908], [-6.295, 2.18, -5.912], [-3.78, 2.181, -5.909], [-1.26, 2.183, -5.91], [-3.778, -2.181, -4.365], [-3.776, 2.18, -4.367], [-2.52, 4.362, -4.366], [-6.292, 2.183, -4.369], [-5.034, 0.002, -4.366], [-2.518, 0.004, -4.369], [-1.257, 2.181, -4.366], [-5.033, -1.451, -3.854], [-1.26, 5.088, -3.856], [-3.776, 0.728, -3.854], [-5.033, 2.907, -3.854], [-1.258, 0.726, -3.853], [-2.517, 2.907, -3.855], [-2.519, -1.451, -3.856], [-5.036, -1.454, -2.313], [-1.259, 5.088, -2.313], [-3.777, 0.727, -2.313], [-5.036, 2.907, -2.313], [-1.259, 0.727, -2.313], [-2.518, 2.907, -2.313], [-2.518, -1.454, -2.313], [-3.777, -0.727, -1.799], [-5.036, 1.454, -1.799], [-2.518, 1.454, -1.799], [-3.777, 3.634, -1.799], [-5.036, -2.907, -1.799], [-1.259, 3.634, -1.799], [-1.259, -0.727, -1.799], [-3.777, -0.727, -0.257], [-5.036, 1.454, -0.257], [-2.518, 1.454, -0.257], [-3.777, 3.634, -0.257], [-5.036, -2.907, -0.257], [-1.259, 3.634, -0.257], [-1.259, -0.727, -0.257], [-2.518, 0.0, 0.257], [-3.777, 2.18, 0.257], [-1.259, 2.18, 0.257], [-2.518, 4.361, 0.257], [-3.777, -2.18, 0.257], [-5.036, 0.0, 0.257], [-1.259, 6.541, 0.257], [-2.518, 0.0, 1.799], [-3.777, 2.18, 1.799], [-1.259, 2.18, 1.799], [-2.518, 4.361, 1.799], [-3.777, -2.18, 1.799], [-5.036, 0.0, 1.799], [-1.259, 6.541, 1.799], [-1.259, 0.727, 2.313], [-2.518, 2.907, 2.313], [-5.036, -1.454, 2.313], [-1.259, 5.088, 2.313], [-2.518, -1.454, 2.313], [-3.777, 0.727, 2.313], [-5.036, 2.907, 2.313], [-1.256, 0.726, 3.855], [-2.516, 2.907, 3.857], [-5.032, -1.453, 3.854], [-1.256, 5.087, 3.854], [-2.514, -1.454, 3.857], [-3.773, 0.726, 3.856], [-5.032, 2.908, 3.854], [-5.032, -2.907, 4.367], [-1.254, 3.633, 4.371], [-2.513, 1.453, 4.37], [-1.254, -0.726, 4.37], [-5.033, 1.453, 4.37], [-3.773, -0.728, 4.369], [-3.774, 3.634, 4.368], [-2.51, 1.452, 5.912], [-1.252, 3.632, 5.913], [-5.028, -2.908, 5.91], [-1.25, -0.729, 5.913], [-3.768, -0.725, 5.91], [-5.027, 1.453, 5.912], [-3.769, 3.631, 5.91], [-2.51, 4.359, 6.424], [-3.768, 2.178, 6.425], [-2.508, -0.001, 6.424], [-6.286, 2.181, 6.424], [-3.768, -2.18, 6.422], [-5.028, -0.001, 6.423], [-1.252, 2.178, 6.421], [-2.509, 4.362, 7.973], [-3.769, 2.179, 7.972], [-2.509, 0.0, 7.973], [-6.286, 2.179, 7.972], [-5.029, -0.001, 7.971], [-1.252, 2.182, 7.971], [-3.77, -2.182, 7.972], [-3.768, 0.726, 8.461], [-2.51, 2.908, 8.458], [-1.251, 5.088, 8.465], [-1.25, 0.728, 8.458], [-5.027, 2.906, 8.462], [-5.028, -1.455, 8.461], [-2.511, -1.454, 8.458], [-3.76, 0.724, 9.564], [-2.501, 2.909, 9.561], [-1.255, 5.093, 9.568], [-5.02, 2.901, 9.564], [-1.248, 0.735, 9.564], [-5.028, -1.445, 9.565], [-2.519, -1.465, 9.563], [-2.594, 2.948, 12.643], [-4.406, -2.529, 12.64], [-5.057, 0.798, 12.847], [-1.909, -0.288, 13.015], [-5.711, -1.087, 15.567], [-3.21, 1.14, 15.485], [-2.586, -2.242, 15.479], [-5.038, -4.332, 15.485], [-1.942, 4.795, 18.107], [-1.288, 1.503, 18.163], [-4.438, 2.587, 18.196], [-3.774, -0.675, 18.108], [-4.416, -2.529, 20.826], [-5.069, 0.764, 20.772], [-1.92, -0.321, 20.739], [-2.584, 2.942, 20.827]]}}], "notes_on_the_results": {"notes": ["at hole barriers under 0.59 eV the Fermi level is inside r²SCAN's own valence band, whose holes may hold the barrier up"]}, "run_times": ["structure search with the learned potential PET-MAD, 2 runs (178 to 192 atoms): 1,043 to 1,651 s each on 16 vCPUs (AMD EPYC).", "r²SCAN relaxation in our DFT code, 2 runs (178 to 192 atoms): 119 to 125 s each on 16 vCPUs (AMD EPYC).", "r²SCAN single point in our DFT code, 2 runs (178 to 192 atoms): 638 to 756 s each on 16 vCPUs (AMD EPYC)."]}